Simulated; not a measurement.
{"formula": "YGa", "space_group": "Cmcm", "property": "relaxed structure and ground state", "method": {"name": "r²SCAN+rVV10", "program": "dft", "in_general": "The crystal is relaxed with density functional theory in a plane-wave PAW code, using r²SCAN+rVV10, with spin. That is r²SCAN, a meta-GGA functional, with the nonlocal rVV10 term for dispersion forces. DFT starts from a learned potential's guess (PET-MAD or PET-OMat) where that lies near the starting structure, and from the starting structure too where the guess goes far. A few collinear magnetic orders are tried wherever a moment survives, and the relaxation keeps the starting symmetry unless such an order lowers it. All this is at 0 K, for perfectly ordered crystals, without zero-point energy, spin–orbit coupling or a Hubbard U."}, "caution": "Some of these results are doubtful; see the notes after them.", "values": {"volume_Å3_per_atom": 23.65, "density_g_per_cm3": 5.57, "formation_energy_eV_per_atom": -0.773, "cohesive_energy_eV_per_atom": 4.46, "band_gap_eV": 0.0, "magnetic_order": "ferromagnetic", "net_spin_moment_μB_per_formula_unit": 0.26, "largest_atomic_spin_moment_μB": 0.1}, "structure": {"cell": {"a": 4.302, "b": 10.839, "c": 4.057}, "sites": [["Y", "4c", 0, 0.1397, 0.25], ["Ga", "4c", 0, 0.4261, 0.25]], "relaxed_in": "r²SCAN+rVV10", "starting_structure": "a measured one from the Crystallography Open Database", "before_relaxation": {"space_group": "Cmcm", "cell": {"a": 4.302, "b": 10.86, "c": 4.073}, "sites": [["Y", "4c", 0, 0.138, 0.25], ["Ga", "4c", 0, 0.417, 0.25]]}}, "measured": ["Measured at an unlisted temperature: a = 4.302 Å, b = 10.860 Å and c = 4.073 Å (Schob and Parthé, Acta Crystallographica 19, 214, 1965; COD 2310244). The relaxed volume is 0.6% smaller. In the measured cell, the relaxed fractional coordinates put every atom within 0.10 Å of its measured place."], "notes_on_the_results": {"notes": ["Relaxed YGa: space group Cmcm, 4 atoms in the primitive cell, 23.65 Å³ per atom, 5.57 g/cm³", "Neighbours: Y has 7 Ga (4 at 3.04, 1 at 3.10 and 2 at 3.16 Å) and 6 Y (2 at 3.64 and 4 at 3.80 Å). Ga has 2 Ga at 2.58 Å (103° apart) and 7 Y (4 at 3.04, 1 at 3.10 and 2 at 3.16 Å).", "Formation energy: −0.773 eV per atom, from hcp Y (space group P6_3/mmc, ferromagnetic in r²SCAN+rVV10, unlike the real metal; the moments lower it by about 40 meV per atom) and α-Ga (space group Cmce).", "Magnetism: ferromagnetic, with a net moment of 0.26 μB per formula unit (μ₀M = 0.064 T). The moments within atomic spheres, whose radii are about 0.4 of each atom's shortest bond and so grow with it, are Y 0.10 μB. DFT often gives a metal weak moments that the real one lacks, so these may not be real.", "This is the lowest state found from seven collinear starts. On the structure relaxed from parallel spins, rougher runs with fewer k-points give the states these energies in meV per Y: parallel, 0; no moments, +12.9. With each relaxed and with the full k-points, the best other state lies 11.4 meV per Y higher.", "Band gap (r²SCAN+rVV10): none, so it is a metal. The density of states at the Fermi level, averaged over about 0.1 eV, is 0.53 per eV per atom. Its spin polarisation is 42%, in favour of the majority spin."]}, "run_times": {"this_calculation": ["r²SCAN+rVV10 single point, 9 runs: from 5 s (4 atoms, 120 k-points, spin-polarised) to 22 s (8 atoms, 160 k-points, spin-polarised, light settings) on 4 vCPUs, summing to 98 s.", "r²SCAN+rVV10 single point, 2 runs (8 atoms, spin-polarised, light settings): 7 s (256 k-points) and 44 s (192 k-points) on 16 vCPUs (AMD EPYC).", "r²SCAN+rVV10 relaxation, 3 runs (4 atoms): from 9 s (400 k-points, spin-polarised, 5 steps) to 26 s (2,160 k-points, spin-polarised, 5 steps) on 16 vCPUs, summing to 47 s.", "r²SCAN+rVV10 relaxation (4 atoms, 400 k-points, 4 steps): 6 s on 4 vCPUs (AMD EPYC).", "r²SCAN+rVV10 single point with band energies (4 atoms, 2,160 k-points, bands at 347 k-points, spin-polarised): 11 s on 16 vCPUs (AMD EPYC).", "Together these used 36 vCPU-minutes."]}}